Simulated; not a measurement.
{"formula": "Y2Cu2Bi", "space_group": "P4/mbm", "property": "electric field gradients and quadrupole couplings", "method": {"name": "r²SCAN", "program": "dft", "known_error": "In our tests on 74 crystals, 83 quadrupole couplings of various elements lay typically 10% from the measured ones, and within 25% four times in five, though small ones can be far off."}, "notes": ["The gradients are for atoms at rest. Vzz is the tensor's principal value of largest size. A coupling is the size of eQVzz/h, for the isotope's tabulated quadrupole moment Q (Stone, IAEA, INDC(NDS)-0833, 2021, and for Bi arXiv:2503.19488). The gradients are calculated with harder PAW data than usual, which can change the gradients at elements other than Bi by about a tenth.", "Spin–orbit coupling is left out, which can move the gradients at and beside Bi. In our tests it moved some heavy elements' by next to nothing, and Bi's in Bi₂Se₃ by over half."], "caution": "Some of these results are doubtful; see the notes after them.", "values": {"sites": {"Y": {"Vzz_1e21_V_per_m2": -8.57, "asymmetry": 0.21}, "Cu": {"Vzz_1e21_V_per_m2": 2.94, "asymmetry": 0.38, "isotope": "63Cu", "quadrupole_coupling_size_MHz": 15.6, "highest_NQR_line_MHz": 8.0}, "Bi": {"Vzz_1e21_V_per_m2": -41.8, "asymmetry": 0.0, "Vzz_axis": "along c", "isotope": "209Bi", "quadrupole_coupling_size_MHz": 427, "highest_NQR_line_MHz": 71.1}}}, "structure": {"cell": {"a": 7.335, "c": 4.081}, "sites": [["Y", "4g", 0.1699, 0.6699, 0], ["Cu", "4h", 0.3826, 0.8826, 0.5], ["Bi", "2b", 0, 0, 0.5]], "relaxed_in": "r²SCAN", "starting_structure": "a calculated one from the Alexandria database"}, "ground_state": {"method": "r²SCAN", "program": "dft", "energy_above_hull_meV_per_atom": 122, "magnetic_order": "none"}, "notes_on_the_results": {"notes": ["By Löwdin's projections, Bi's p orbital along the axis of Vzz holds 1.36 electrons, and the two across it 1.26 each on average. These counts move charge from anions to cations, so they compare only between sites with like neighbours, and to about 0.03 electron. In our tests an imbalance of under 0.2 electron followed the gradient poorly.", "At Y and Cu, a coarser mesh of k-points may change the gradient by up to a quarter, or by 0.04 × 10²¹ V/m² where it is small."]}, "run_times": {"this_property": ["r²SCAN single point with electric field gradients (10 atoms, 1,792 k-points, 800 eV cutoff): 36 s on 16 vCPUs (AMD EPYC).", "r²SCAN single point with electric field gradients (10 atoms, 792 k-points, 800 eV cutoff): 85 s on 4 vCPUs (Intel Xeon).", "r²SCAN single point (10 atoms, 384 k-points): 41 s on 4 vCPUs (Intel Xeon).", "Together these used 18 vCPU-minutes."]}}